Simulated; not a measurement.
{"formula": "Rb2IrBr5Cl", "space_group": "I4mm", "property": "relaxed structure and formation energy", "method": {"name": "r²SCAN+rVV10", "program": "Our DFT code, and our DFT code for spin–orbit coupling, in r²SCAN's locally collinear form"}, "notes": ["A learned potential took the relaxation's first steps, and DFT finished it. No distortion of lower symmetry was looked for, except any that an order of spins or orbitals brings, so the crystal may be unstable against one.", "The hull is built from a list of measured and predicted phases of these elements, in the same method. Most of those were relaxed by a learned potential and then loosely by DFT, which in a few left the potential's cell as it was.", "In our tests the cohesive energies of 22 transition metals missed by 0.4 eV per atom on average, and a compound carries its elements' errors in proportion.", "The states at the Fermi level are averaged over about 0.1 eV.", "A label such as Br1 counts that element's sites, in the structure's order.", "The formation energy is relative to bcc Rb, fcc Ir, solid Br₂ and Cl₂ molecules.", "Our list of phases has no other structure of this formula, so none was compared.", "Without a U, r²SCAN+rVV10 can turn an insulating oxide or halide with moments into a metal.", "The magnetic orders were compared without spin–orbit coupling, which is strong on Ir, and can change which is lowest.", "r²SCAN+rVV10 can give a metal moments that are too large, or that the real one lacks, and can choose the wrong order."], "caution": "Some of these results are doubtful; see the notes after them.", "structure": {"cell": {"a": 7.221, "c": 10.21}, "sites": [["Rb", "4b", 0, 0.5, 0], ["Ir", "2a", 0, 0, 0.2501], ["Br", "2a", 0, 0, 0.0085], ["Br", "8c", 0.2426, 0.2426, 0.2501], ["Cl", "2a", 0, 0, 0.48]], "relaxed_in": "r²SCAN+rVV10", "before_relaxation": {"source": "a calculated one from the Alexandria database", "space_group": "I4mm", "cell": {"a": 7.492, "c": 10.643}, "sites": [["Rb", "4b", 0, 0.5, 0], ["Ir", "2a", 0, 0, 0.2503], ["Br", "2a", 0, 0, 0.016], ["Br", "8c", 0.2361, 0.2361, 0.2504], ["Cl", "2a", 0, 0, 0.472]]}}, "values": {"formation_energy_eV_per_atom": -1.184, "energy_above_hull_meV_per_atom": 3, "cohesive_energy_eV_per_atom": 3.18, "band_gap_eV": 0.0, "states_at_fermi_level_per_eV_per_atom": 0.61, "unenhanced_sommerfeld_coefficient_mJ_per_K2_per_mol_of_atoms": 1.43, "density_g_per_cm3": 4.98, "volume_Å3_per_atom": 29.58, "magnetic_order": "ferromagnetic", "kind_of_order_is_decided_in_this_method": true, "net_moment_μB_per_formula_unit": 1.0, "formation_energy_with_spin_orbit_eV_per_atom": -1.207, "band_gap_with_spin_orbit_eV": 0.0, "states_at_fermi_level_with_spin_orbit_per_eV_per_atom": 0.07, "dimensions_of_bonding": 3, "is_polar": true, "nearest_neighbours_Å": {"Ir–Cl": 2.35, "Ir–Br": 2.47, "Rb–Br": 3.61}, "neighbours": {"Rb": "10 Br at 3.61 Å and 2 Cl at 3.62 Å [RbBr₁₀Cl₂ cuboctahedron]", "Ir": "1 Cl at 2.35 Å and 5 Br (1 at 2.47 and 4 at 2.48 Å) [IrClBr₅ octahedron]", "Br1": "1 Ir at 2.47 Å and 4 Rb at 3.61 Å", "Br2": "1 Ir at 2.48 Å and 4 Rb at 3.61 Å", "Cl": "1 Ir at 2.35 Å and 4 Rb at 3.62 Å"}, "lowest_mixture_of_other_formulas": [{"formula": "Rb2IrBr6", "space_group": "Fm-3m", "share_of_atoms": 0.833, "formation_energy_eV_per_atom": -1.122, "structure_is_from": "Alexandria"}, {"formula": "Rb2IrCl6", "space_group": "Fm-3m", "share_of_atoms": 0.167, "formation_energy_eV_per_atom": -1.516, "structure_is_by_analogy": true}], "energy_above_that_mixture_meV_per_atom": 3}, "notes_on_the_results": {"notes": ["The values with spin–orbit coupling rest on a further run, with no atom moved and the spins started along c. All the others leave it out. In our tests on six compounds, our DFT code and VASP differed by 0.01 eV per atom on average in the coupling's effect on the formation energy. The states vary steeply with energy near the Fermi level, so their average can be far from the density at that level itself.", "The Ir ions lie on a symmetry axis and, by a rough count from the net moment, may have their d level partly filled. Uniform strains that split it led to no clearly lower state, but no run started from a Jahn–Teller distortion that alternates from ion to ion. So r²SCAN+rVV10 could have missed a gap that needs such a distortion, or an order of the orbitals or charges.", "With spin–orbit coupling any gap is at most 0.03 eV. Spin–orbit coupling's change in the states at the Fermi level is so large that it may come from a sharp peak in the density of states, and is then unreliable.", "Spin–orbit coupling takes its largest spin moment from 0.50 to 0.14 μB.", "With spin–orbit coupling, Ir's spin density can point many ways within each atom, and r²SCAN has no unique form for that. The run with it takes the locally collinear form, which follows the spin's direction at each point. The gap and Ir's spin can depend strongly on that choice, and on the code. The projected form, which is our DFT code's default and takes only the spin along one axis, tends to give narrower gaps, and the multicollinear form wider ones. None is known to be the most accurate. We haven't tested this form's energies or densities of states against another code."], "on_the_method": {"known_error": "On compounds with a large volume per atom in our tests, it missed measured formation enthalpies by 0.06 eV per atom and volumes by 1.7% on average. Its competing phases and elements may have used any of our builds. Put on one zero, their energies agreed within 0.13 meV per atom in nine of ten, but about one magnetic run in fifty ended in another state."}}, "run_times": {"relaxation_and_ground_state": ["The learned potential PET-MAD, first guess at the structure, which DFT may not use (9 atoms): 14 s on 4 vCPUs (Intel Xeon).", "Our DFT code, r²SCAN+rVV10 single point, 7 runs (9 atoms): from 14 s (5×5×5 k-mesh, light settings) to 47 s (75 k-points, spin-polarised, light settings) on 4 vCPUs (Intel Xeon), summing to 3.4 min.", "Our DFT code, r²SCAN+rVV10 single point, 9 runs (spin-polarised): from 7 s (9 atoms, 256 k-points, light settings) to 6.8 min (36 atoms, 128 k-points) on 16 vCPUs, summing to 12 min.", "Our DFT code, r²SCAN+rVV10 relaxation, 5 runs (spin-polarised): from 16 s (9 atoms, 5×5×5 k-mesh, 5 steps) to 5.5 min (36 atoms, 48 k-points, 7 steps) on 16 vCPUs (Intel Xeon), summing to 8.3 min.", "Our DFT code, r²SCAN+rVV10 single point with band energies, 3 runs (9 atoms, 8×8×8 k-mesh, spin-polarised): from 28 s (bands at 28 k-points) to 69 s (bands at 94 k-points) on 16 vCPUs (Intel Xeon), summing to 2.2 min.", "Our DFT code, r²SCAN+rVV10 single point (9 atoms, 75 k-points, with the density of states on a finer mesh, spin-polarised): 67 s on 16 vCPUs (Intel Xeon).", "Our DFT code, r²SCAN+rVV10+SOC single point (9 atoms, 75 k-points, with the density of states on a finer mesh): 57 s on 16 vCPUs (Intel Xeon).", "Our DFT code, r²SCAN+rVV10+SOC single point with band energies (9 atoms, 75 k-points, bands at 14 k-points, with a search for the band edges over many further k-points): 56 s on 16 vCPUs (Intel Xeon).", "Together these used 7.0 vCPU-hours."]}}